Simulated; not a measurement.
{"formula": "Sc2P3N7", "space_group": "P-42_1m", "property": "Seebeck coefficient against doping and temperature", "of": {"carriers": "holes"}, "method": {"name": "Boltzmann equation at a constant relaxation time, on r²SCAN's bands with spin–orbit coupling", "program": "The DFT code and BoltzTraP2 26.3.1", "known_error": "In our only tests with gaps over 1 eV in r²SCAN, on three oxides and TiCoSb, whose gaps reach 2.2 eV, it fell short of all 14 measured coefficients, typically by a third."}, "notes": ["BoltzTraP2 interpolated the bands from 110 k-points that symmetry leaves distinct, and misses further points near the edges by about 2 meV.", "Each mass is that of one parabolic band with as many holes and the same conductivity or Seebeck coefficient.", "The values without an axis are for grains of all orientations side by side.", "While one sign of carrier conducts, the coefficient depends on how the relaxation time changes with energy, and not on its length. The second set of values has scattering in proportion to the density of states, which in doped crystals missed measurements by more, nearly always falling short, and sometimes had the wrong sign.", "Doping only moves the Fermi level in the static crystal's bands, which is crude at 10²¹ per cm³. Phonon drag and polarons are left out, and whether the crystal can be so doped or so heated isn't calculated.", "The remaining notes are on the crystal's structure and ground state.", "The gap in r²SCAN is typically 20 to 30% too narrow, by our tests."], "caution": "Some of these results are doubtful; see the notes after them.", "structure": {"cell": {"a": 7.218, "c": 4.793}, "sites": [["Sc", "4e", 0.1567, 0.6567, 0.4794], ["P", "2a", 0, 0, 0], ["P", "4e", 0.3562, 0.8562, 0.0384], ["N", "2c", 0, 0.5, 0.8105], ["N", "4e", 0.359, 0.859, 0.7095], ["N", "8f", 0.0901, 0.1597, 0.801]], "relaxed_in": "r²SCAN", "starting_structure": "a guess, made by putting other elements into another crystal's structure, and relaxing or resizing it with learned potentials"}, "values": {"net_doping_per_cm3": [1e+18, 1e+19, 1e+20, 1e+21], "seebeck_coefficient_microvolt_per_K": {"300 K": [646, 448, 253, 93], "600 K": [739, 541, 344, 163], "900 K": [792, 594, 396, 206]}, "seebeck_coefficient_with_scattering_by_density_of_states_microvolt_per_K": {"300 K": [598, 400, 205, 43], "600 K": [680, 482, 285, 104], "900 K": [736, 538, 341, 154]}, "seebeck_coefficient_by_axis_microvolt_per_K": {"a": {"300 K": [650, 452, 257, 97], "600 K": [749, 551, 354, 174], "900 K": [804, 605, 408, 218]}, "c": {"300 K": [640, 442, 248, 88], "600 K": [726, 528, 331, 146], "900 K": [774, 576, 378, 186]}}, "conductivity_over_relaxation_time_1e18_per_ohm_m_s": {"300 K": [0.016, 0.16, 1.6, 13], "600 K": [0.013, 0.13, 1.3, 11], "900 K": [0.01, 0.1, 1.0, 9.4]}, "conductivity_over_relaxation_time_by_axis_1e18_per_ohm_m_s": {"a": {"300 K": [0.013, 0.13, 1.3, 11], "600 K": [0.011, 0.11, 1.1, 9.9], "900 K": [0.0095, 0.094, 0.94, 8.8]}, "c": {"300 K": [0.022, 0.22, 2.2, 17], "600 K": [0.016, 0.16, 1.6, 13], "900 K": [0.012, 0.12, 1.2, 11]}}, "fermi_level_below_the_valence_band_top_eV": {"300 K": [-0.14, -0.08, -0.01, 0.09], "600 K": [-0.33, -0.21, -0.09, 0.06], "900 K": [-0.55, -0.37, -0.19, 0.01]}, "conductivity_mass_in_electron_masses": {"300 K": [1.7, 1.7, 1.8, 2.2], "600 K": [2.2, 2.2, 2.2, 2.5], "900 K": [2.7, 2.7, 2.7, 3.0]}, "seebeck_mass_in_electron_masses": {"300 K": [3.3, 3.3, 3.2, 3.3], "600 K": [3.4, 3.4, 3.4, 3.4], "900 K": [3.4, 3.4, 3.4, 3.4]}, "highest_power_factor_over_relaxation_time_1e10_W_per_m_K2_s": {"300 K": 13, "600 K": 29, "900 K": 40}, "doping_at_that_power_factor_per_cm3": {"300 K": 4e+20, "600 K": 1e+21, "900 K": 1e+21}, "seebeck_coefficient_at_that_power_factor_microvolt_per_K": {"300 K": 150, "600 K": 163, "900 K": 206}, "gap_of_these_bands_eV": 3.21}, "ground_state": {"method": "r²SCAN", "program": "dft", "energy_above_hull_meV_per_atom": 0, "magnetic_order": "none"}, "notes_on_the_results": {"notes": ["The bands have a gap of 3.21 eV, against a gap of 3.21 eV without spin–orbit coupling.", "Within 0.3 eV of their top, the valence bands have maxima at A (one valley, shared by 2 bands). Valleys with a barrier of under 15 meV between them count as one.", "The highest power factor is sought among the dopings of 10¹⁷ to 10²¹ per cm³ that give the coefficient the carriers' own sign, and leave the Fermi level within 0.5 eV of the gap. At 600 and 900 K it is still rising at one of those limits."]}, "run_times": {"this_property": ["r²SCAN+SOC single point with band energies, 3 runs (24 atoms, 48 k-points): from 24 s (bands at 8 k-points) to 70 s (bands at 116 k-points) on 16 vCPUs (Intel Xeon), summing to 2.1 min.", "BoltzTraP2, band interpolation and Boltzmann transport (24 atoms, 34 bands, 110 irreducible k-points): 6 s on 4 vCPUs (AMD EPYC).", "BoltzTraP2, band interpolation and search for valleys (24 atoms, 34 bands, 110 irreducible k-points): 2 s on 4 vCPUs (AMD EPYC).", "Together these used 34 vCPU-minutes."]}}